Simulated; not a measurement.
{"formula": "YbRuGe", "space_group": "P4/nmm", "property": "magnetic ground state among collinear orders", "method": {"name": "r²SCAN", "program": "dft", "known_error": "On compounds of Ce, Yb and the actinides in our tests, it told rightly whether a magnet has a net moment or is an antiferromagnet in 29 of 41, and gave moments to 30 of 43 that have no magnetic order. Its competing phases and elements may have used any of our builds. Put on one zero, their energies agreed within 0.13 meV per atom in nine of ten, but about one magnetic run in fifty ended in another state."}, "notes": ["The moments are spins alone, and a site's is that within a sphere whose radius is about 0.4 of its atom's shortest bond.", "The values with spin–orbit coupling rest on a further run, with no atom moved and the spins started along c. All the others leave it out.", "r²SCAN binds trivalent Yb too weakly, by about 0.6 eV for each Yb atom beyond its usual error, and divalent YbCl₂ by 0.4, in our tests against measurement. It also puts Yb's filled 4f levels too high, which narrows the gap of a compound of divalent Yb or closes it."], "caution": "Some of these results are doubtful; see the notes after them.", "structure": {"origin_choice": 2, "cell": {"a": 4.295, "c": 6.44}, "sites": [["Yb", "2c", 0.25, 0.25, 0.3125], ["Ru", "2a", 0.75, 0.25, 0], ["Ge", "2c", 0.25, 0.25, 0.8006]], "relaxed_in": "r²SCAN", "starting_structure": "a calculated one from the Alexandria database"}, "values": {"magnetic_order": "ferromagnetic", "kind_of_order_is_decided_in_this_method": false, "net_moment_μB_per_formula_unit": 0.2, "magnetisation_T": 0.039, "site_moments_μB": {"Yb": 0.21}, "spin_polarisation_at_fermi_level_percent": -66, "with_spin_orbit": {"sizes_of_spin_moments_μB": {"Yb": 0.14}, "net_spin_moment_μB_per_formula_unit": 0.13}, "without_it_on_the_same_k_points": {"sizes_of_spin_moments_μB": {"Yb": 0.22}, "net_spin_moment_μB_per_formula_unit": 0.21}, "list_of_orders": [{"order": "no moments", "energy_meV_per_magnetic_atom": -0.5}, {"order": "parallel spins", "energy_meV_per_magnetic_atom": 0}, {"order": "spins opposed in all of the Yb–Yb pairs at 3.88 Å, none at 5.04 Å and all at 6.44 Å", "energy_meV_per_magnetic_atom": 0.1}, {"order": "spins opposed in all of the Yb–Yb pairs at 3.88 Å, all at 5.04 Å and none at 6.44 Å", "energy_meV_per_magnetic_atom": 0.9}]}, "ground_state": {"method": "r²SCAN", "program": "dft", "energy_above_hull_meV_per_atom": 0}, "notes_on_the_results": {"notes": ["By their coarse meshes of k-points, the list's energies can be several meV off.", "The polarisation is averaged over about 0.1 eV, and is negative since it favours the minority spin.", "Learned potentials relaxed some other structures of this formula and put them higher, and DFT didn't calculate them, so one may still be lower.", "The magnetic order is undecided, since the lowest states are too close to rank with confidence. The values are for one of them. DFT often gives a metal weak moments that the real one lacks, so this one's may not be real.", "This is the lowest state found from nine collinear starts. The list's distances and energies, per Yb, are from rougher runs with fewer k-points, on the structure relaxed from parallel spins. With the full k-points, and relaxed only where that promised a gain, the best other state lies within 0.1 meV per Yb of it. The list leaves out further states, from +0.9 up.", "Spin–orbit coupling takes the ground state's density of states at the Fermi level from 1.19 to 2.19 per eV per atom. So large a change may come from a sharp peak, and is then unreliable."]}}